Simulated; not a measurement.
{"formula": "CaYMn2O6", "space_group": "Pmn2_1", "property": "magnetic moments under pressure", "method": {"name": "r²SCAN+U (U = 1.7 eV on Mn), from cells of slightly less and more volume with the shape and atoms relaxed, at 0 K", "program": "dft", "known_error": "In our tests of r²SCAN on three strongly magnetic metals, the net moment's fall with pressure was within 12% of the measured one in two of them, but three times too small in YFe₂, and in 29 crystals whose d ln m/d ln V was 1 or more, another meta-GGA found no magnetic order in half, and typically differed by a factor of two in the rest."}, "notes": ["The remaining notes are on the crystal's structure and ground state.", "r²SCAN+U can choose the wrong magnetic order, or give one to a crystal that really has none."], "caution": "The crystal's structure or ground state is in some doubt; see the notes after the results.", "values": {"log_moment_slope_with_log_volume": 0.45, "hydrostatic_bulk_modulus_GPa": 187}, "structure": {"cell": {"a": 7.469, "b": 5.467, "c": 5.291}, "sites": [["Ca", "2a", 0, 0.1992, 0], ["Y", "2a", 0, 0.6884, 0.4744], ["Mn", "4b", 0.25, 0.2459, 0.4887], ["O", "2a", 0, 0.2776, 0.5707], ["O", "2a", 0, 0.7734, 0.8932], ["O", "4b", 0.2022, 0.9499, 0.2901], ["O", "4b", 0.2062, 0.4605, 0.1988]], "relaxed_in": "r²SCAN+U (U = 1.7 eV on Mn)", "starting_structure": "a calculated one from the Materials Project"}, "ground_state": {"method": "r²SCAN+U", "program": "dft", "energy_above_hull_meV_per_atom": 0, "magnetic_order": "ferromagnetic"}, "notes_on_the_results": {"notes": ["With 2% less and more volume (steps of 0.02 in ln V), and the shape and atoms relaxed, in the same magnetic order, the pressure changes by +3.92 and −3.56 GPa, which is a bulk modulus of 187 GPa. Each 1% of volume changes a by 0.30%, b by 0.38% and c by 0.32%.", "The integral of the spin density's size, which is 0.78 μB per atom, changes by −0.87% when squeezed and by +0.95% when stretched, so d ln m/d ln V is 0.45. The net moment doesn't change.", "The remaining notes are on the crystal's structure and ground state.", "The crystal's relaxation began in space group Pc with 20 atoms in the primitive cell, and ended within 0.03 Å of the higher symmetry of space group Pmn2_1.", "The crystal comes out as a metal with its U, which suits insulators: a U favours moments, and an order of charges or orbitals that would open a gap can be missed."]}, "run_times": {"this_property": ["r²SCAN+U relaxation in a fixed cell, 9 runs (20 atoms, 420 k-points, spin-polarised): from 60 s to 4.4 min (both of those: 3 steps) on 16 vCPUs, summing to 26 min."]}}